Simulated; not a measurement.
{"material": "amorphous SiO₂/largely crystalline HfO₂ with an oxide layer of 50% Dy and 50% W", "family": "dipole layers between amorphous silica and largely crystalline hafnia", "design": {"dopant": "Dy", "codopant": "W", "share": 50}, "added_cations_1e14_per_cm2": {"Dy": 3.63, "W": 3.63}, "method": "Learned potentials made this structure. NEP89 quenched the two films, and PET-MAD relaxed them, and then, with every mass set to 25 u, melted the middle of the stack at 5000 K, held it at 3200 K for 4.5 ps, cooled it to 1400 K in 9 ps and then to 100 K, and relaxed it. r²SCAN in our DFT code at 500 eV (PAW, Γ point, dipole correction) then relaxed it for up to 12 steps, towards 0.12 eV/Å. Atoms tagged 0 stayed where the potentials put them, and those tagged 2 moved as one body. The undoped stacks' and crystalline oxides' values were calculated beforehand in our DFT code, with the same PAW files. A threshold shift is the vacuum step of a blank, which is the same stack with a layer of HfO₂, less this stack's. The learned potential is poor for open 4f shells, so it melted Y in place of Dy, and only the DFT relaxation tells the two apart. There Dy is trivalent, with its 4f electrons held in the core, so their levels are left out of the gap.", "check_against_measurements": "This method missed its check: for six elements, differences between mean shifts were 0.32 V off, where 0.25 was allowed and predicting no change gives 0.44. That supports a large change's direction, and not its size. The other quantities are unchecked. Measured with Dy alone, in other stacks: about −0.25 V from a 1 nm cap, of which an unknown share reached the interface (Van Elshocht et al., Journal of Vacuum Science and Technology B 27, 209, 2009). No measured shift was compared for W.", "limits": "There is no silicon channel, gate metal or fixed charge, and the layer was put at the interface by hand. The potentials have no explicit long-range electrostatics. PET-MAD's energies favour large dipoles more than r²SCAN's do, so it probably exaggerates differences between layers. The slab's free faces can set its gap. The melt's height is fixed by an assumed volume for each oxide, which the added thickness mostly repeats.", "note": "This is one small glass. Its step scatters from glass to glass by 0.6 to 1.2 V, depending on the layer, so only the mean of many is a prediction. A state's shares are as our DFT code divides it among the atoms, and another division would give other shares.", "caution": "Some of these results are doubtful; see the notes after them.", "zero_of_the_shifts": "The blank only adds HfO₂ to HfO₂, which should shift nothing, yet its vacuum step lies 0.26 ± 0.05 V from that of the stack with no layer, for an unknown cause. So the zero of these shifts is unsure by about that much, and those from the blank were mostly more negative than the measured ones.", "threshold_shift_of_all_cells_V": {"mean": -0.297, "standard_error": 0.073, "cells": 128, "mean_from_the_stack_with_no_layer": -0.032}, "r2SCAN": {"vacuum_step_hafnia_less_silica_eV": -0.044, "slab_gap_eV": 3.122, "highest_filled_state_shares": {"O": 0.95, "Si": 0.0, "Hf": 0.05, "Dy": 0.0, "W": 0.0}, "lowest_empty_state_shares": {"O": 0.38, "Si": 0.0, "Hf": 0.09, "Dy": 0.01, "W": 0.51}, "threshold_shift_V": -1.222, "largest_force_left_eV_per_angstrom": 0.272, "dopants": {"Dy": {"effective_coordination_number": 5.37, "oxygen_bond_angstrom": 2.262, "share_of_its_oxygens_on_Si": 0.4, "share_of_its_oxygens_on_Hf": 0.4}, "W": {"effective_coordination_number": 4.51, "oxygen_bond_angstrom": 1.843, "share_of_its_oxygens_on_Si": 0.1, "share_of_its_oxygens_on_Hf": 0.65}}, "Si_O_Si_bridges": 43, "oxygens_on_one_Si": 10, "O_O_bonds": 0}, "structure_from_the_learned_potentials": {"cell_angstrom": [10.5, 10.5, 30.0], "elements": "O O Si O O O O O O Si Si O Si Si Si O O O Si O O O Si O O O Si Si O O Si O O O Si O Si O O Si O O O O O Si O Si O Si Si O O Si Si Si O O O O O Si O O O O Si Si O O O O Hf O O Hf Hf O O Hf O O O Hf O O O O O O O O O Hf O O O Hf Hf O O Hf O Hf O O Hf O Hf O Hf O O O Hf O Hf Hf O O O O O Hf Hf O Hf Hf Hf Hf O O O O O O Hf O O O O Hf O O Dy O O O Dy O O Dy W W Dy O W O O O O O W O O O O O O O", "tags": "01111011100000101111101111100001011011100010001001100011011011101101010121122121111122211211222211222111122221212111122222112112111111221122222211111111111111111111111111", "positions_angstrom": [[4.499, 5.243, 8.083], [2.105, 2.623, 9.67], [6.002, 2.73, 10.604], [10.446, 6.254, 14.921], [6.771, 9.116, 10.787], [5.368, 9.921, 7.913], [6.376, 7.453, 12.824], [1.457, 8.926, 11.151], [9.018, 4.081, 17.309], [0.792, 3.009, 8.734], [7.914, 2.068, 6.459], [8.447, 5.785, 8.593], [2.76, 0.124, 5.719], [0.438, 2.083, 5.949], [8.835, 6.97, 9.595], [2.792, 8.955, 5.306], [2.586, 0.786, 11.508], [10.36, 7.042, 10.173], [0.88, 2.355, 16.145], [7.917, 6.733, 10.932], [3.349, 5.2, 10.511], [0.823, 3.657, 5.564], [6.511, 7.538, 11.199], [6.041, 1.282, 9.851], [1.886, 5.887, 12.821], [8.635, 0.628, 10.109], [2.888, 2.314, 11.081], [3.788, 9.513, 8.107], [1.086, 4.467, 8.015], [6.609, 2.054, 5.454], [2.963, 7.455, 6.136], [5.384, 6.811, 10.263], [4.731, 3.863, 5.829], [7.562, 2.761, 11.183], [4.757, 5.382, 9.696], [4.02, 1.155, 5.3], [3.018, 4.894, 12.111], [9.068, 9.467, 17.354], [8.55, 8.51, 9.06], [8.201, 5.135, 7.136], [9.337, 1.757, 5.706], [6.716, 5.608, 6.567], [9.944, 1.943, 12.121], [8.079, 3.522, 7.163], [2.84, 0.066, 7.338], [6.01, 0.874, 8.329], [5.869, 4.207, 9.947], [5.057, 2.26, 5.987], [9.622, 5.495, 6.365], [9.017, 2.078, 10.781], [10.199, 1.603, 13.695], [3.342, 8.028, 7.613], [1.396, 0.926, 5.259], [5.08, 5.308, 6.554], [2.898, 9.708, 11.19], [0.995, 6.803, 13.821], [7.493, 1.018, 7.65], [3.758, 9.027, 12.35], [4.517, 2.548, 11.267], [1.676, 6.366, 6.153], [2.338, 3.417, 12.156], [8.27, 9.576, 10.299], [9.934, 2.903, 9.684], [4.261, 6.503, 5.756], [3.518, 9.606, 9.7], [7.376, 7.661, 19.063], [0.707, 5.04, 6.503], [0.089, 8.168, 11.341], [0.707, 1.94, 7.531], [4.983, 2.305, 16.421], [5.08, 1.998, 7.6], [3.062, 1.763, 18.564], [9.044, 4.701, 23.202], [5.383, 10.207, 20.976], [1.321, 3.625, 17.039], [3.792, 2.114, 24.308], [7.292, 2.115, 24.31], [8.764, 1.407, 14.422], [5.541, 6.063, 24.683], [2.004, 9.877, 15.107], [2.104, 10.255, 21.123], [3.706, 4.484, 19.212], [5.433, 7.544, 20.816], [9.016, 8.904, 19.407], [0.288, 8.837, 22.926], [9.045, 3.258, 24.732], [3.792, 8.836, 22.923], [2.03, 4.981, 21.068], [5.514, 4.998, 21.052], [3.796, 6.115, 22.724], [5.902, 4.664, 17.283], [4.409, 6.579, 15.66], [7.286, 8.835, 22.925], [9.037, 9.949, 23.209], [7.29, 6.116, 22.724], [9.038, 0.815, 24.682], [10.381, 7.462, 12.81], [0.268, 6.288, 20.624], [5.54, 9.953, 23.212], [7.297, 3.586, 22.916], [2.041, 3.256, 24.726], [0.354, 0.86, 20.621], [7.312, 10.12, 19.258], [3.8, 6.192, 20.502], [9.166, 4.914, 21.095], [0.293, 6.117, 22.723], [5.545, 4.703, 23.201], [5.541, 0.818, 24.689], [0.289, 7.36, 24.312], [8.816, 2.163, 20.801], [3.791, 7.361, 24.312], [3.33, 9.033, 18.795], [9.036, 8.504, 24.737], [9.091, 7.48, 20.931], [5.675, 3.924, 19.297], [2.045, 7.355, 20.178], [7.276, 6.452, 20.688], [0.291, 2.113, 24.306], [2.04, 6.061, 24.679], [3.795, 3.585, 22.914], [2.041, 0.814, 24.679], [0.288, 0.866, 22.723], [10.377, 7.345, 18.7], [7.124, 1.12, 20.532], [7.287, 7.36, 24.313], [9.139, 10.176, 21.055], [1.912, 3.493, 19.346], [2.04, 9.948, 23.207], [5.642, 8.812, 19.157], [9.046, 3.616, 19.422], [0.326, 4.839, 19.179], [2.021, 6.878, 17.473], [3.912, 10.16, 15.772], [5.347, 2.256, 20.466], [3.798, 0.866, 22.725], [2.04, 8.504, 24.735], [3.689, 0.91, 20.579], [10.151, 1.325, 16.599], [7.288, 0.866, 22.726], [0.293, 3.586, 22.912], [5.538, 8.507, 24.741], [2.044, 4.7, 23.201], [9.041, 6.063, 24.681], [5.543, 3.26, 24.727], [0.129, 5.582, 17.076], [7.405, 4.969, 19.387], [0.479, 9.737, 19.255], [7.272, 0.799, 16.474], [8.308, 7.3, 14.079], [4.336, 5.284, 12.911], [9.314, 9.152, 11.47], [4.237, 7.296, 13.569], [8.79, 0.089, 16.004], [5.699, 6.582, 16.847], [7.303, 3.074, 16.583], [7.229, 2.53, 18.735], [1.698, 8.357, 18.424], [0.206, 2.277, 19.182], [0.471, 2.769, 14.596], [4.858, 6.683, 18.591], [8.566, 9.239, 14.778], [2.13, 2.249, 20.886], [3.989, 1.029, 17.053], [2.192, 1.35, 16.062], [5.9, 8.37, 17.076], [1.315, 9.292, 16.795], [2.034, 7.938, 14.37], [7.222, 6.415, 15.74], [0.624, 0.26, 13.96], [5.019, 0.242, 18.272]]}, "structure_after_r2SCAN": {"cell_angstrom": [10.5, 10.5, 30.0], "elements": "O O Si O O O O O O Si Si O Si Si Si O O O Si O O O Si O O O Si Si O O Si O O O Si O Si O O Si O O O O O Si O Si O Si Si O O Si Si Si O O O O O Si O O O O Si Si O O O O Hf O O Hf Hf O O Hf O O O Hf O O O O O O O O O Hf O O O Hf Hf O O Hf O Hf O O Hf O Hf O Hf O O O Hf O Hf Hf O O O O O Hf Hf O Hf Hf Hf Hf O O O O O O Hf O O O O Hf O O Dy O O O Dy O O Dy W W Dy O W O O O O O W O O O O O O O", "tags": "01111011100000101111101111100001011011100010001001100011011011101101010121122121111122211211222211222111122221212111122222112112111111221122222211111111111111111111111111", "positions_angstrom": [[4.499, 5.243, 8.083], [2.092, 2.624, 9.671], [6.008, 2.724, 10.582], [10.342, 5.889, 14.555], [6.736, 9.122, 10.724], [5.368, 9.921, 7.913], [6.295, 7.431, 12.724], [1.427, 8.954, 11.001], [9.177, 3.473, 16.853], [0.792, 3.009, 8.734], [7.914, 2.068, 6.459], [8.447, 5.785, 8.593], [2.76, 0.124, 5.719], [0.438, 2.083, 5.949], [8.813, 6.991, 9.561], [2.792, 8.955, 5.306], [2.566, 0.8, 11.474], [10.34, 7.076, 10.084], [1.055, 1.84, 15.792], [7.912, 6.763, 10.928], [3.33, 5.13, 10.376], [0.823, 3.657, 5.564], [6.465, 7.547, 11.128], [6.028, 1.269, 9.845], [1.456, 5.66, 12.309], [8.562, 0.628, 9.965], [2.911, 2.324, 11.076], [3.788, 9.513, 8.107], [1.086, 4.467, 8.015], [6.609, 2.054, 5.454], [2.963, 7.455, 6.136], [5.389, 6.812, 10.159], [4.731, 3.863, 5.829], [7.565, 2.746, 11.15], [4.76, 5.368, 9.671], [4.02, 1.155, 5.3], [2.883, 4.97, 11.957], [9.271, 8.763, 16.806], [8.468, 8.495, 8.982], [8.201, 5.135, 7.136], [9.337, 1.757, 5.706], [6.716, 5.608, 6.567], [9.915, 1.792, 11.97], [8.079, 3.522, 7.163], [2.84, 0.066, 7.338], [6.01, 0.874, 8.329], [5.886, 4.208, 9.942], [5.057, 2.26, 5.987], [9.622, 5.495, 6.365], [8.983, 2.038, 10.675], [10.098, 1.364, 13.517], [3.342, 8.028, 7.613], [1.396, 0.926, 5.259], [5.08, 5.308, 6.554], [2.85, 9.723, 11.188], [0.896, 6.536, 13.521], [7.493, 1.018, 7.65], [3.479, 9.099, 12.536], [4.547, 2.525, 11.258], [1.676, 6.366, 6.153], [2.44, 3.408, 12.165], [8.226, 9.58, 10.21], [9.903, 2.908, 9.624], [4.261, 6.503, 5.756], [3.572, 9.591, 9.729], [7.49, 6.984, 18.508], [0.707, 5.04, 6.503], [0.068, 8.203, 11.251], [0.707, 1.94, 7.531], [5.194, 1.604, 15.862], [5.08, 1.998, 7.6], [3.257, 1.101, 18.037], [9.165, 4.042, 22.702], [5.518, 9.544, 20.445], [1.544, 3.079, 16.687], [3.913, 1.455, 23.808], [7.413, 1.456, 23.81], [8.671, 1.287, 14.28], [5.662, 5.404, 24.183], [2.003, 9.51, 14.589], [2.206, 9.585, 20.632], [3.85, 3.833, 18.74], [5.571, 6.91, 20.321], [9.132, 8.24, 18.906], [0.409, 8.178, 22.426], [9.166, 2.6, 24.232], [3.913, 8.178, 22.423], [2.151, 4.336, 20.574], [5.642, 4.342, 20.567], [3.917, 5.456, 22.224], [6.029, 3.945, 16.84], [4.409, 5.712, 15.36], [7.407, 8.177, 22.425], [9.158, 9.29, 22.709], [7.411, 5.458, 22.224], [9.158, 0.156, 24.182], [10.353, 7.508, 12.707], [0.401, 5.664, 20.135], [5.661, 9.294, 22.712], [7.418, 2.928, 22.416], [2.162, 2.597, 24.226], [0.459, 0.235, 20.134], [7.451, 9.443, 18.74], [3.934, 5.547, 20.023], [9.301, 4.274, 20.603], [0.413, 5.458, 22.223], [5.666, 4.044, 22.701], [5.662, 0.159, 24.189], [0.41, 6.701, 23.812], [8.972, 1.496, 20.321], [3.912, 6.702, 23.812], [3.476, 8.48, 18.358], [9.157, 7.846, 24.237], [9.198, 6.835, 20.413], [5.809, 3.228, 18.839], [2.192, 6.709, 19.645], [7.379, 5.807, 20.189], [0.411, 1.455, 23.806], [2.161, 5.402, 24.179], [3.915, 2.926, 22.414], [2.161, 0.155, 24.179], [0.409, 0.207, 22.223], [10.537, 6.731, 18.2], [7.272, 0.447, 20.024], [7.408, 6.702, 23.813], [9.24, 9.52, 20.55], [2.053, 2.884, 18.897], [2.161, 9.289, 22.707], [5.769, 8.149, 18.613], [9.176, 2.976, 18.949], [0.454, 4.231, 18.706], [2.138, 6.38, 16.914], [3.96, 9.488, 15.249], [5.473, 1.559, 19.973], [3.919, 0.207, 22.225], [2.161, 7.845, 24.235], [3.8, 0.208, 20.103], [10.374, 0.766, 16.245], [7.409, 0.208, 22.226], [0.413, 2.927, 22.412], [5.658, 7.849, 24.241], [2.165, 4.041, 22.701], [9.162, 5.404, 24.181], [5.664, 2.602, 24.227], [0.261, 4.984, 16.618], [7.52, 4.309, 18.915], [0.577, 9.119, 18.765], [7.517, 0.182, 16.26], [8.289, 6.916, 13.761], [4.041, 5.657, 12.778], [9.32, 9.212, 11.329], [4.392, 7.45, 13.873], [8.992, -0.457, 15.621], [5.775, 5.82, 16.426], [7.499, 2.424, 16.056], [7.388, 1.876, 18.291], [1.837, 7.809, 17.926], [0.356, 1.666, 18.72], [0.539, 2.424, 14.341], [4.969, 6.019, 18.156], [8.46, 8.936, 14.284], [2.277, 1.574, 20.381], [4.159, 0.386, 16.538], [2.379, 0.89, 15.498], [5.879, 7.673, 16.498], [1.535, 8.869, 16.355], [2.058, 7.479, 14.126], [7.262, 5.758, 15.256], [0.348, -0.107, 13.745], [5.246, -0.453, 17.634]]}, "notes_on_the_results": {"known_limit": "Where our DFT code holds a lanthanide's 4f shell in the core, it uses pslibrary's PAW files with an added f projector. That projector was set by agreement with VASP, so a repeat in VASP isn't wholly independent. "}, "run_times": ["melt and quench of 2 cells with the learned potential PET-MAD, 64 runs (170 atoms): 2,054 to 5,430 s each on 4 vCPUs (AMD EPYC, Intel Xeon).", "r²SCAN relaxation in our DFT code, 128 runs (170 atoms): 115 to 960 s each on 16 vCPUs (AMD EPYC, Intel Xeon).", "HSE06 single point in our DFT code, 4 runs (170 atoms): 704 to 1,156 s each on 16 vCPUs (AMD EPYC, Intel Xeon)."]}